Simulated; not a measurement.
{"formula": "Sr2CrSbO6", "space_group": "Fm-3m", "property": "effective masses", "method": {"name": "r²SCAN+U without spin–orbit coupling or phonons, as the bare bands' conductivity masses, averaged over each edge's carriers at 300 K", "program": "The DFT code and BoltzTraP2 26.3.1", "known_error": "We have no test on magnets, whose masses depend strongly on the functional and the U."}, "notes": ["The distance to the next band is the least at one k-point, among the states within 0.1 eV of the edge.", "The masses are averaged over magnetic domains.", "The moments are held in their order, which a real crystal may have lost at 300 K. Another order, even of nearly the same energy, can halve or double a heavy mass.", "These masses can depend strongly on the U, and with the same U two codes differed by a quarter in one of our tests. Real carriers in such a crystal may hop as small polarons, which are left out.", "The remaining notes are on the crystal's structure and ground state.", "In our tests on oxides, the gap in r²SCAN with a U missed measured ones by 0.5 eV on average, and was about as often too wide as too narrow.", "r²SCAN+U can choose the wrong magnetic order, or give one to a crystal that really has none."], "caution": "Some of these results are doubtful; see the notes after them.", "structure": {"cell": {"a": 7.888}, "sites": [["Sr", "8c", 0.25, 0.25, 0.25], ["Cr", "4a", 0, 0, 0], ["Sb", "4b", 0.5, 0.5, 0.5], ["O", "24e", 0.2512, 0, 0]], "relaxed_in": "r²SCAN+U (U = 1 eV on Cr)", "starting_structure": "a calculated one from the Materials Project"}, "values": {"electron_mass_mₑ": 0.59, "electron_density_of_states_mass_mₑ": 0.58, "effective_density_of_conduction_states_at_300_K_per_cm3": 1.1e+19, "distance_to_the_next_conduction_band_of_its_spin_eV": 0.43, "hole_mass_mₑ": 2.5, "hole_density_of_states_mass_mₑ": 3.8, "effective_density_of_valence_states_at_300_K_per_cm3": 1.9e+20, "distance_to_the_next_valence_band_of_its_spin_eV": 0.27}, "ground_state": {"method": "r²SCAN+U", "program": "dft", "energy_above_hull_meV_per_atom": 8, "magnetic_order": "antiferromagnetic"}, "notes_on_the_results": {"notes": ["The gap of these bands, 1.83 eV, is well under HSE06's, 3.19, but HSE06 can overstate the gaps of such compounds, so either may be the nearer.", "The magnetic cell is twice as large as the crystal's primitive cell. That folds the bands, so the next band can be the same one, brought from another wavevector.", "The remaining notes are on the crystal's structure and ground state.", "The crystal lies 8 meV per atom above another structure of this formula, one from the Materials Project in space group C2/m.", "In rougher runs, whose k-points may differ, another magnetic order lies only 1.3 meV per Cr above the one that is given, and has a gap in r²SCAN+U that is about 0.3 eV wider."]}, "run_times": {"this_property": ["r²SCAN+U single point with band energies, 5 runs (20 atoms, 216 k-points, spin-polarised): from 18 s (bands at 32 k-points) to 45 s (bands at 320 k-points) on 16 vCPUs (AMD EPYC), summing to 2.6 min.", "BoltzTraP2, band interpolation and Boltzmann transport (20 atoms, 10 bands, 257 irreducible k-points): 4 s on 4 vCPUs (AMD EPYC).", "Together these used 42 vCPU-minutes."]}}